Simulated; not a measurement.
{"formula": "AgVBr4", "space_group": "C2/c", "property": "band gap", "method": {"name": "HSE06, without phonons or spin–orbit coupling", "program": "dft", "known_error": "In our tests on 44 magnetic insulators of 3d metals, HSE06 missed the measured gap, mostly an edge of absorption, by 0.7 eV on average, and was usually too wide."}, "notes": ["The least direct gap is taken within one spin.", "HSE06's band edges were sought on its k-mesh, at points where the ground state's bands lie at or near their edges, and where its own levels pointed to a narrower gap. So a place that symmetry doesn't fix is usually taken from those bands, and is only rough.", "HSE06 can hold up moments and open a false gap in a compound that is really a metal, as many with one d electron or a mixed valence are.", "Coordinates of k are in the reciprocal axes of the conventional cell.", "The remaining notes are on the crystal's structure and ground state.", "r²SCAN+U+rVV10 can choose the wrong magnetic order, or give one to a crystal that really has none."], "values": {"band_gap_eV": 1.86, "gap_type": "indirect", "valence_top_at": "near k = (0.04, 1, 0.35)", "conduction_bottom_at": "Γ", "least_direct_gap_eV": 1.95, "least_direct_gap_at": "near k = (0, 1, 0.38)", "sizes_of_the_largest_moments_within_atomic_spheres_μB": {"V": 1.87}}, "structure": {"cell": {"a": 7.565, "b": 15.877, "c": 6.462, "beta": 124.75}, "sites": [["Ag", "4e", 0, 0.1974, 0.25], ["V", "4e", 0, 0.9385, 0.25], ["Br", "8f", 0.2379, 0.1739, 0.7572], ["Br", "8f", 0.2362, 0.0517, 0.2365]], "relaxed_in": "r²SCAN+U+rVV10 (U = 1 eV on V)", "starting_structure": "a calculated one from the Alexandria database"}, "ground_state": {"method": "r²SCAN+U+rVV10", "program": "dft", "energy_above_hull_meV_per_atom": 40, "band_gap_eV": 0.86, "magnetic_order": "ferromagnetic"}, "notes_on_the_results": {"notes": ["Both edges belong to the majority spin."]}, "run_times": {"this_property": ["HSE06 single point with band energies (12 atoms, 24 k-points, bands at 5 k-points, spin-polarised): 84 s on 16 vCPUs (Intel Xeon)."]}}